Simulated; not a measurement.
{"formula": "Ba2RhCu", "space_group": "P6_3/mmc", "property": "relaxed structure and formation energy", "method": {"name": "r²SCAN+rVV10", "program": "dft", "known_error": "On layered crystals in our tests, it missed measured formation enthalpies by 0.08 eV per atom and volumes by 1.9% on average. Its competing phases and elements may have used any of our builds. Put on one zero, their energies agreed within 0.13 meV per atom in nine of ten, but about one magnetic run in fifty ended in another state."}, "notes": ["A learned potential took the relaxation's first steps, and DFT finished it. No distortion of lower symmetry was looked for, except any that an order of spins or orbitals brings, so the crystal may be unstable against one.", "The hull is built from a list of measured and predicted phases of these elements, in the same method. Most of those were relaxed by a learned potential and then loosely by DFT, which in a few left the potential's cell as it was.", "In our tests the cohesive energies of 22 transition metals missed by 0.4 eV per atom on average, and a compound carries its elements' errors in proportion.", "The states at the Fermi level are averaged over about 0.1 eV.", "The formation energy is relative to bcc Ba, fcc Rh and fcc Cu."], "structure": {"cell": {"a": 4.369, "c": 16.724}, "sites": [["Ba", "4f", "1/3", "2/3", 0.6289], ["Rh", "2b", 0, 0, 0.25], ["Cu", "2c", "1/3", "2/3", 0.25]], "relaxed_in": "r²SCAN+rVV10", "before_relaxation": {"source": "a calculated one from the Open Quantum Materials Database", "space_group": "P6_3/mmc", "cell": {"a": 4.441, "c": 16.653}, "sites": [["Ba", "4f", "1/3", "2/3", 0.6282], ["Rh", "2b", 0, 0, 0.25], ["Cu", "2c", "1/3", "2/3", 0.25]]}}, "values": {"formation_energy_eV_per_atom": -0.172, "energy_above_hull_meV_per_atom": 0, "cohesive_energy_eV_per_atom": 3.77, "band_gap_eV": 0.0, "states_at_fermi_level_per_eV_per_atom": 0.31, "unenhanced_sommerfeld_coefficient_mJ_per_K2_per_mol_of_atoms": 0.74, "density_g_per_cm3": 5.3, "volume_Å3_per_atom": 34.56, "magnetic_order": "none", "dimensions_of_bonding": 2, "is_polar": false, "nearest_neighbours_Å": {"Rh–Cu": 2.52, "Ba–Rh": 3.24}, "neighbours": {"Ba": "3 Rh at 3.24 Å and 3 Cu at 3.24 Å", "Rh": "3 Cu at 2.52 Å and 6 Ba at 3.24 Å", "Cu": "3 Rh at 2.52 Å and 6 Ba at 3.24 Å"}, "lowest_mixture_of_other_formulas": [{"formula": "Ba3Rh", "space_group": "C2/m", "share_of_atoms": 0.571, "formation_energy_eV_per_atom": -0.191, "structure_is_by_analogy": true}, {"formula": "Cu", "share_of_atoms": 0.25}, {"formula": "Ba2Rh3", "space_group": "Cmce", "share_of_atoms": 0.179, "formation_energy_eV_per_atom": -0.186, "structure_is_from": "OQMD"}], "energy_above_that_mixture_meV_per_atom": -29}, "notes_on_the_results": {"notes": ["The strongest bonds, judged by their lengths, form layers, and the shortest contact between those is Ba–Ba at 4.99 Å.", "No lower state came from starting with parallel spins."]}, "run_times": {"relaxation_and_ground_state": ["The learned potential PET-MAD, first guess at the structure, which DFT may not use (8 atoms): 15 s on 4 vCPUs (AMD EPYC).", "r²SCAN+rVV10 single point, 4 runs (8 atoms): from 9 s (192 k-points, light settings) to 18 s (192 k-points, spin-polarised, light settings) on 4 vCPUs (AMD EPYC), summing to 58 s.", "r²SCAN+rVV10 relaxation, 2 runs (8 atoms): 10 s (363 k-points, 4 steps) and 11 s (243 k-points, 6 steps) on 16 vCPUs (AMD EPYC).", "r²SCAN+rVV10 single point with band energies (8 atoms, 243 k-points, bands at 90 k-points): 11 s on 16 vCPUs (AMD EPYC).", "Together these used 13 vCPU-minutes."]}}